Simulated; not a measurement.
{"formula": "PtCu2Au5", "space_group": "Pbam", "property": "orbital make-up of the electronic states", "method": {"name": "r²SCAN, with Löwdin's projections of the states", "program": "our DFT code", "known_error": "In our tests on 61 crystals, our DFT code and VASP agreed within 0.05 eV on a centre and 1 point on a share nine times in ten, but another choice of orbitals often changes a share by 10 to 60% of itself, and typically moves a centre by 0.1 eV, or by 0.3 for an early metal's d and 0.7 for a metal's p."}, "notes": ["Our DFT code projects the states on free atoms' orbitals, made orthogonal by Löwdin's method, and our own script averages over energy, so counts and shares are approximate.", "A shell's centre is the mean energy of the middle 80% of its filled states, over all its element's atoms, and its marks are the means around their 10% and 90% points. Its count includes its share of the bonds, so a formally empty shell has one too.", "Energies are from the Fermi level, and states are counted down to −12 eV. A shell may have gaps between its marks, so its centre is a mean and needn't be a level. Weight in a distant band can pull a mark far out, and the centre too.", "Densities of states are of both spins, and are converged to about 5%, except beside narrow peaks and in dips. Those at the Fermi level are averaged over about 0.1 eV, so beside a steep edge they take in its tail.", "These states are calculated without spin–orbit coupling, which would split Au 5d and Pt 5d."], "caution": "Some of these results are doubtful; see the notes after them.", "structure": {"cell": {"a": 5.648, "b": 11.279, "c": 3.973}, "sites": [["Pt", "2a", 0, 0, 0], ["Cu", "4h", 0.2445, 0.1211, 0.5], ["Au", "2c", 0, 0.5, 0], ["Au", "4g", 0.0042, 0.2487, 0], ["Au", "4h", 0.2464, 0.8759, 0.5]], "relaxed_in": "r²SCAN", "starting_structure": "a calculated one from the Alexandria database"}, "values": {"filled_shells": {"Pt 5d": {"electrons_per_atom": 9.2, "centre_eV": -2.65, "lower_mark_eV": -5.7, "upper_mark_eV": -0.9}, "Cu 3d": {"electrons_per_atom": 9.8, "centre_eV": -2.12, "lower_mark_eV": -3.8, "upper_mark_eV": -1.3}, "Au 5d": {"electrons_per_atom": 9.7, "centre_eV": -4.5, "lower_mark_eV": -6.4, "upper_mark_eV": -2.1}}, "states_at_the_fermi_level_per_eV_per_atom": 0.29, "mean_states_per_eV_per_atom_in_ranges_from_the_fermi_level": {"−1.5 to 0 eV": 0.84, "−0.3 to 0 eV": 0.34, "0 to 0.3 eV": 0.22, "0 to 1.5 eV": 0.25}, "shares_at_the_fermi_level_percent": {"Au 5d": 16, "Cu 3d": 15, "Pt 5d": 15, "the rest": 54}, "states_at_the_fermi_level_per_eV_per_atom_of_its_element": {"Pt 5d": 0.35, "Cu 3d": 0.18, "Au 5d": 0.074}}, "ground_state": {"method": "r²SCAN", "program": "our DFT code", "energy_above_hull_meV_per_atom": 26, "magnetic_order": "none"}, "notes_on_the_results": {"notes": ["Within 1.5 eV of the Fermi level the density of states, per eV and atom and averaged over about 0.1 eV, is highest (1.84) at the lower end of that range. Within 1.5 eV of the Fermi level it is lowest (0.19) at +0.25 eV.", "The rest of the states lies in shells that aren't named, such as most elements' outer s, or in no orbital, as between the atoms. At the Fermi level it is so large that the named shells are a poor description. Most metals' empty p shells aren't projected on, so their neighbours' counts and shares take in part of that weight."]}, "run_times": {"this_property": ["Our DFT code, r²SCAN single point with density of states (16 atoms, 252 k-points, 1,224-point k-mesh for the density of states): 2.0 min on 16 vCPUs (Intel Xeon)."]}}